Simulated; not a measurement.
{"formula": "Ti9In2Ga", "space_group": "P4/mmm", "property": "magnetic ground state among collinear orders", "method": {"name": "r²SCAN", "program": "dft", "known_error": "On metals with no moment on V to Ni or in an f shell in our tests, it told rightly whether a magnet has a net moment or is an antiferromagnet in 4 of 7, gave moments to 7 of 18 that have no magnetic order, and made weak magnets' moments several times too large. Its competing phases and elements may have used any of our builds. Put on one zero, their energies agreed within 0.13 meV per atom in nine of ten, but about one magnetic run in fifty ended in another state."}, "notes": ["The moments are spins alone, and a site's is that within a sphere whose radius is about 0.4 of its atom's shortest bond.", "A label such as Ti1 counts that element's sites, in the structure's order.", "The polarisation is averaged over about 0.1 eV.", "r²SCAN can give a metal moments that are too large, or that the real one lacks, and can choose the wrong order."], "caution": "Some of these results are doubtful; see the notes after them.", "structure": {"cell": {"a": 4.171, "c": 12.457}, "sites": [["Ti", "1a", 0, 0, 0], ["Ti", "2e", 0, 0.5, 0.5], ["Ti", "2g", 0, 0, 0.3267], ["Ti", "4i", 0, 0.5, 0.1573], ["In", "2h", 0.5, 0.5, 0.3291], ["Ga", "1c", 0.5, 0.5, 0]], "relaxed_in": "r²SCAN", "starting_structure": "a calculated one from the Alexandria database"}, "values": {"magnetic_order": "ferromagnetic", "kind_of_order_is_decided_in_this_method": true, "net_moment_μB_per_formula_unit": 13.42, "magnetisation_T": 0.72, "site_moments_μB": {"Ti1": 1.21, "Ti2": 1.24, "Ti3": 1.2, "Ti4": 1.14, "In": -0.06, "Ga": -0.09}, "spin_polarisation_at_fermi_level_percent": 19, "list_of_orders": [{"order": "parallel spins", "energy_meV_per_magnetic_atom": 0}, {"order": "spins opposed in half of the Ti1–Ti4 pairs at 2.86 Å, half of the Ti2–Ti2 pairs at 2.95 Å and half of the Ti2–Ti3 pairs at 3.00 Å (0.2 to 1.1 μB on Ti)", "energy_meV_per_magnetic_atom": 22}, {"order": "spins opposed in none of the Ti1–Ti4 pairs at 2.86 Å and all of the Ti2–Ti3 pairs at 3.00 Å (0.8 to 1.2 μB on only 8/9 of the Ti)", "energy_meV_per_magnetic_atom": 22}, {"order": "spins opposed in all of the Ti1–Ti4 pairs at 2.86 Å, none of the Ti2–Ti2 pairs at 2.95 Å and all of the Ti2–Ti3 pairs at 3.00 Å (0.4 to 0.7 μB on Ti)", "energy_meV_per_magnetic_atom": 35}]}, "ground_state": {"method": "r²SCAN", "program": "dft", "energy_above_hull_meV_per_atom": 15}, "notes_on_the_results": {"notes": ["By their coarse meshes of k-points, the list's energies can be several meV off.", "This is the lowest state found from 22 collinear starts. The list's distances and energies, per Ti, are from rougher runs with fewer k-points, on the structure relaxed from parallel spins. With the two compared states relaxed and with the full k-points, the best other state (spins opposed in all of the Ti2–Ti2 pairs at 2.95 Å) lies 14.9 meV per Ti higher. The list leaves out further states, from +23 up.", "The best other state has relaxed into a structure that differs from the ground state's by a strain of up to 1.8% and shifts of up to 0.03 Å. A start with parallel spins that is relaxed from there reaches no clearly lower form."]}}